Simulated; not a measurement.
{"formula": "Ag5AuF4", "space_group": "Cm", "property": "Bader charges", "method": {"name": "r²SCAN, with Bader's analysis of the density", "program": "our DFT code", "known_error": "In our tests on over 100 crystals, our DFT code's and VASP's mean charges of an element differed by 0.01 e in the median, and by about 0.3 e at most, in perchlorates, where our DFT code's match a calculation with all the electrons."}, "notes": ["Sites are numbered by element in the order of the structure's list, and are given only where an element's atoms differ by 0.05 e or more.", "A Bader charge is not an oxidation state: in a salt it's usually smaller, and in an alloy it also counts how the atoms share the space.", "Our own script averages the atoms' charges, and gives any maximum of the density on a bond between two like atoms of a non-metal or metalloid to those atoms.", "The values leave out spin–orbit coupling.", "The remaining notes are on the crystal's structure and ground state.", "r²SCAN puts Cu's and Ag's filled d levels too high, so such a compound's gap is typically 1 to 2 eV too narrow, and can close."], "values": {"mean_charges_e": {"Ag": 0.55, "Au": 0.18, "F": -0.73}, "charges_of_unlike_sites_e": {"Ag1": 0.49, "Ag2": 0.56, "Ag3": 0.56}, "mean_basin_volumes_Å3": {"Ag": 17.9, "Au": 21.4, "F": 12.6}}, "structure": {"cell": {"a": 6.188, "b": 10.458, "c": 5.45, "beta": 113.61}, "sites": [["Ag", "2a", 0, 0, 0], ["Ag", "4b", 0.0274, 0.1349, 0.4536], ["Ag", "4b", 0.1131, 0.3658, 0.9967], ["Au", "2a", 0.6495, 0, 0.4417], ["F", "4b", 0.2151, 0.1606, 0.9241], ["F", "4b", 0.4183, 0.1554, 0.5295]], "relaxed_in": "r²SCAN", "starting_structure": "a calculated one from the Alexandria database"}, "ground_state": {"method": "r²SCAN", "program": "our DFT code", "energy_above_hull_meV_per_atom": 36, "magnetic_order": "none"}, "run_times": {"this_property": ["Our DFT code, r²SCAN single point with Bader charges (10 atoms, 252 k-points): 29 s on 4 vCPUs (AMD EPYC)."]}}